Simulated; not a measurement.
{"formula": "PbGa2NpCl8", "space_group": "P2/m", "property": "magnetic ground state among collinear orders", "method": {"name": "r²SCAN+rVV10", "program": "dft", "known_error": "On compounds of Ce, Yb and the actinides in our tests, it told rightly whether a magnet has a net moment or is an antiferromagnet in 29 of 41, and gave moments to 30 of 43 that have no magnetic order."}, "notes": ["The moments are spins alone, and a site's is that within a sphere whose radius is about 0.4 of its atom's shortest bond.", "A label such as Cl2 counts that element's sites, in the structure's order.", "The values with spin–orbit coupling rest on a further run, with no atom moved and the spins started along c. All the others leave it out. A small change in an actinide's spin doesn't show that the coupling matters little.", "A partly filled 5f shell has several states in r²SCAN, and a calculation can end in one that is up to 0.1 eV per atom above the lowest, with another gap and another ranking of the magnetic orders.", "The moments on neptunium are the spins alone, without the orbital moment, which opposes the spin and is usually as large or larger. The real moments on neptunium, and their order, may be quite different, or they may vanish.", "r²SCAN puts the filled 5f levels of neptunium too high and the empty ones too low, so the real gap may be much wider than r²SCAN's, as it was by 1.5 to 2 eV in our tests of three dioxides."], "caution": "Some of these results are doubtful; see the notes after them.", "values": {"magnetic_order": "antiferromagnetic", "kind_of_order_is_decided_in_this_method": false, "net_moment_μB_per_formula_unit": 0.0, "site_moments_μB": {"Np": [2.86, -2.86], "Cl2": [0.03, -0.03]}, "with_spin_orbit": {"sizes_of_spin_moments_μB": {"Np": 2.71}}, "without_it_on_the_same_k_points": {"sizes_of_spin_moments_μB": {"Np": 2.86}}, "list_of_orders": [{"order": "the ground state's order (spins opposed in all of the Np–Np pairs at 6.37 Å, all at 6.81 Å and all at 8.49 Å)", "energy_meV_per_magnetic_atom": -0.6}, {"order": "spins opposed in none of the Np–Np pairs at 6.37 Å, all at 6.81 Å and none at 8.49 Å", "energy_meV_per_magnetic_atom": -0.2}, {"order": "spins opposed in none of the Np–Np pairs at 6.37 Å, all at 6.81 Å and all at 8.49 Å", "energy_meV_per_magnetic_atom": -0.2}, {"order": "spins opposed in none of the Np–Np pairs at 6.37 Å, half at 6.81 Å and all at 8.49 Å", "energy_meV_per_magnetic_atom": -0.2}, {"order": "parallel spins", "energy_meV_per_magnetic_atom": 0}]}, "structure": {"cell": {"a": 6.805, "b": 8.487, "c": 6.37, "beta": 93.83}, "sites": [["Pb", "1a", 0, 0, 0], ["Ga", "2l", 0.5, 0.2371, 0.5], ["Np", "1b", 0, 0.5, 0], ["Cl", "2m", 0.2495, 0, 0.378], ["Cl", "2n", 0.2044, 0.5, 0.3504], ["Cl", "4o", 0.2304, 0.2712, 0.8736]], "relaxed_in": "r²SCAN+rVV10", "starting_structure": "a calculated one from the Alexandria database"}, "ground_state": {"method": "r²SCAN+rVV10", "program": "dft", "energy_above_hull_meV_per_atom": 188}, "notes_on_the_results": {"notes": ["A run with spin–orbit coupling can settle in several states, so it was started both afresh and from the saved density of a run without the coupling. The start from the density gives the values with the coupling, since it ended 78 meV per Np atom below the fresh start, which had a gap of 0.92 eV. These starts can't rule out a still lower state. Each run that read the density was on the DFT code, and its time includes a repeat of the run that saved it.", "By their coarse meshes of k-points, the list's energies can be several meV off.", "The lowest orders that were compared lie within 1 meV per magnetic atom of each other, so in this method the crystal would order only below about 10 K, if at all, unless other pairs of spins couple more strongly.", "The crystal's relaxation moved far from the starting structure.", "The magnetic order is undecided, since the lowest states are too close to rank with confidence. One of them has a net moment of 3.0 μB per formula unit, and the values are for another. Spins are opposed in all of the Np–Np pairs at 6.37 Å and in all at 6.81 Å. The spins form alternating (1 1 −1) layers, 4.2 Å apart. With its spins parallel, the net moment is 3.00 μB per formula unit, which counts the spin outside the spheres too.", "This is the lowest state found from 14 collinear starts. The list's distances and energies, per Np, are from rougher runs with fewer k-points, on the structure relaxed from parallel spins. With the full k-points, and relaxed only where that promised a gain, this state lies 0.3 meV per Np below parallel spins. Relaxing this order promised next to no gain, so its structure is the one to which the parallel start relaxed. The gap depends on the order: in r²SCAN+rVV10 and on the same k-points, another state, with a net moment of 3.0 μB per formula unit, has a gap that is 0.09 eV narrower. In the rougher runs, an opposed order at 0.0 meV per Np has a gap in r²SCAN+rVV10 that is 0.14 eV wider than parallel spins'. The list leaves out further states, from 0.0 up."]}}